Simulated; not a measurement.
{"formula": "YbAu", "space_group": "Pnma", "property": "plasma frequency and Fermi velocity", "method": {"name": "r²SCAN", "program": "The DFT code and BoltzTraP2 26.3.1", "known_error": "In our tests on 28 metals, its plasma frequencies missed the measured ones by 13% in the median and were mostly too high, most of all in the magnets Fe and FeSn, at 1.7 and 2.6 times the measured."}, "notes": ["BoltzTraP2 interpolated the bands from 480 irreducible k-points. The sums over the Fermi surface are at 300 K, without spin–orbit coupling. The plasma frequency is Drude's, unscreened. All electrons are taken to have one mean free path λ, which isn't calculated. Correlations that make electrons heavier are left out.", "The remaining notes are on the crystal's structure and ground state.", "r²SCAN binds trivalent Yb too weakly, by about 0.6 eV for each Yb atom beyond its usual error, and divalent YbCl₂ by 0.4, in our tests against measurement. It also puts Yb's filled 4f levels too high, which narrows the gap of a compound of divalent Yb or closes it."], "caution": "The crystal's structure or ground state is in some doubt; see the notes after the results.", "values": {"plasma_frequency_eV": 3.21, "rms_fermi_velocity_1e5_m_per_s": 3.56, "resistivity_times_mean_free_path_1e-16_ohm_m2": 17.9, "lowest_plasma_frequency_eV": 2.76, "highest_plasma_frequency_eV": 3.6, "resistivity_times_mean_free_path_along_best_axis_1e-16_ohm_m2": 14.2, "resistivity_times_mean_free_path_along_worst_axis_1e-16_ohm_m2": 25.2}, "structure": {"cell": {"a": 7.293, "b": 4.549, "c": 5.777}, "sites": [["Yb", "4c", 0.181, 0.25, 0.1402], ["Au", "4c", 0.0423, 0.25, 0.6497]], "relaxed_in": "r²SCAN", "starting_structure": "a calculated one from the Materials Project"}, "ground_state": {"method": "r²SCAN", "program": "dft", "energy_above_hull_meV_per_atom": 0, "magnetic_order": "none"}, "notes_on_the_results": {"notes": ["The plasma frequency is 3.60 eV along b, 3.22 along a and 2.76 along c, with a root mean square of 3.21. On their own k-mesh, these sums have 0.75 states per eV and atom at the Fermi level.", "The resistivity times λ is 14.2 × 10⁻¹⁶ Ω m² along b, 17.6 along a and 25.2 along c, with a harmonic mean of 17.9.", "The remaining notes are on the crystal's structure and ground state.", "Spin–orbit coupling takes the ground state's density of states at the Fermi level from 0.79 to 2.60 per eV per atom. So large a change may come from a sharp peak, and is then unreliable."]}, "run_times": {"this_property": ["r²SCAN single point with band energies (8 atoms, 240 k-points, bands at 81 k-points): 62 s on 4 vCPUs (AMD EPYC).", "r²SCAN single point with band energies, 4 runs (8 atoms, 240 k-points): from 21 s (bands at 192 k-points) to 41 s (bands at 480 k-points) on 16 vCPUs (AMD EPYC), summing to 2.0 min.", "BoltzTraP2, band interpolation and Boltzmann transport, 3 runs (8 atoms, 34 bands): from 9 s (192 irreducible k-points) to 12 s (480 irreducible k-points) on 4 vCPUs (AMD EPYC), summing to 31 s.", "Together these used 38 vCPU-minutes."]}}